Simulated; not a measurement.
{"formula": "BeCN2", "space_group": "I-42d", "property": "surface energy and band edges", "of": {"face": "(1 1 0)", "termination": "N, with BeC at 0.36 Å beneath it as cut"}, "method": {"name": "r²SCAN on a slab, with HSE06 for the band edges that are marked so", "program": "dft", "known_error": "In our tests on ten faces, ionisation energies were on average 0.4 eV off in HSE06 and 0.8 in r²SCAN, and up to 1.1 and 1.7 too low (MgO), and seven faces' affinities 0.3 and 0.4 eV off on average, and up to 0.9 and 1.2; the surface energy is untested."}, "notes": ["The band edges are the crystal's own, and leave out the face's states in the gap.", "The cut breaks 7.2 Be–N (1.78 Å) bonds per nm², for the two new faces together.", "The slab is bare and stoichiometric. A learned potential (PET-OMat) chose its cut and starting positions, from which r²SCAN relaxed it, with its middle held. A reconstruction may have been missed.", "The remaining notes are on the crystal's structure and ground state.", "The gap in r²SCAN is typically 20 to 30% too narrow, by our tests."], "caution": "The crystal's structure or ground state is in some doubt; see the notes after the results.", "values": {"surface_energy_J_per_m2": 0.32, "ionisation_energy_eV": 7.08, "electron_affinity_eV": 2.19, "ionisation_energy_hse06_eV": 7.63, "electron_affinity_hse06_eV": 1.83, "gap_at_face_eV": 4.6, "filled_surface_states_above_valence_top_eV": 0.29, "tensile_surface_stress_averaged_over_directions_N_per_m": 0.4, "outer_atoms_move_out_from_slab_middle_A": {"N": -0.15}}, "structure": {"cell": {"a": 7.723, "c": 5.052}, "sites": [["Be", "8d", 0.0525, 0.25, 0.125], ["C", "8d", 0.5625, 0.25, 0.125], ["N", "16e", 0.0708, 0.6977, 0.3977]], "relaxed_in": "r²SCAN", "starting_structure": "a guess, made by putting other elements into another crystal's structure, and relaxing or resizing it with learned potentials", "slab": {"atoms": 48, "thickness_A": 16.4, "surface_cell": {"a": 5.05, "b": 6.02, "gamma": 65.2}}}, "ground_state": {"method": "r²SCAN", "program": "dft", "energy_above_hull_meV_per_atom": 61, "magnetic_order": "none"}, "notes_on_the_results": {"notes": ["The remaining notes are on the crystal's structure and ground state.", "The crystal lies 61 meV per atom above another structure of this formula, one from our own calculations in space group Cmc2_1."]}, "run_times": {"this_property": ["The learned potential PET-OMat, first guess at the structure, which DFT may not use (16 atoms): 12 s on 4 vCPUs (AMD EPYC).", "The learned potential PET-OMat, screening and relaxations of candidate slabs, 2 runs (at most 128 atoms): 2.8 min (1 face) and 9.7 min (13 faces) on 16 vCPUs (AMD EPYC).", "r²SCAN relaxation in a fixed cell, 4 runs (cell with vacuum): from 12 s (32 atoms, 16 k-points, 5 steps) to 68 s (128 atoms, 8 k-points, 7 steps) on 16 vCPUs (AMD EPYC), summing to 2.2 min.", "r²SCAN single point, 4 runs: from 8 s (16 atoms, 80 k-points) to 29 s (32 atoms, 9 k-points, cell with vacuum) on 4 vCPUs, summing to 78 s.", "r²SCAN single point, 4 runs (cell with vacuum): from 9 s (80 atoms, 3 k-points) to 39 s (128 atoms, 8 k-points) on 16 vCPUs (AMD EPYC), summing to 79 s.", "r²SCAN single point with band energies, 2 runs (cell with vacuum): 27 s (48 atoms, 16 k-points, bands at 26 k-points) and 90 s (128 atoms, 8 k-points, bands at 22 k-points) on 16 vCPUs (AMD EPYC).", "r²SCAN single point with band energies (16 atoms, 45 k-points, bands at 1 k-point): 6 s on 4 vCPUs (AMD EPYC).", "HSE06 single point with band energies (16 atoms, 45 k-points, bands at 3 k-points): 12 s on 16 vCPUs (AMD EPYC).", "HSE06 single point, 2 runs (cell with vacuum): 92 s (32 atoms, 9 k-points) and 3.4 min (80 atoms, 3 k-points) on 16 vCPUs (AMD EPYC).", "Together these used 6.3 vCPU-hours.", "These runs were for 2 cuts of its faces together."]}}